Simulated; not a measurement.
{"formula": "Na3VB6O13", "space_group": "P2_12_12_1", "property": "relaxed structure and ground state", "method": {"name": "r²SCAN+D3", "program": "dft", "in_general": "The crystal is relaxed with density functional theory in a plane-wave PAW code, using r²SCAN+D3, with spin. That is r²SCAN, a meta-GGA functional, with the D3(BJ) correction for dispersion forces. DFT starts from a learned potential's guess (PET-MAD or PET-OMat) where that lies near the starting structure, and from the starting structure too where the guess goes far. A few collinear magnetic orders are tried wherever a moment survives, and the relaxation keeps the starting symmetry unless such an order lowers it. All this is at 0 K, for perfectly ordered crystals, without zero-point energy, spin–orbit coupling or a Hubbard U. D3 adds an attraction between pairs of atoms, whose strength goes by their elements and their numbers of neighbours. It is used with Becke–Johnson damping and without its three-body term. D4 has one, but its pair terms differ too, since they depend on charges and have other fitted numbers. In the binding between layers, chains or molecules, that difference outweighed the triples in about half of 38 crystals that we compared. For some elements the pairs' strength can change abruptly with the number of neighbours, which put steps of up to 75 meV per atom in the energies of their measured crystals as we scaled the cells. Such steps turned up with Cr, Mn, Fe, Co, Ni, Ge, Mo, Tc, Ru, Pd, In, Sn, W, Re, Tl and Pb, though seldom with some of them."}, "values": {"volume_Å3_per_atom": 10.32, "density_g_per_cm3": 2.75, "formation_energy_eV_per_atom": -2.564, "band_gap_eV": 3.82, "least_direct_gap_eV": 3.82, "magnetic_order": "none"}, "structure": {"cell": {"a": 7.619, "b": 10.133, "c": 12.3}, "sites": [["Na", "4a", 0.1325, 0.0038, 0.0162], ["Na", "4a", 0.2339, 0.2893, 0.2658], ["Na", "4a", 0.2454, 0.7228, 0.2643], ["V", "4a", 0.0499, 0.992, 0.7468], ["B", "4a", 0.0371, 0.6298, 0.0792], ["B", "4a", 0.037, 0.3705, 0.0778], ["B", "4a", 0.0926, 0.0009, 0.2718], ["B", "4a", 0.1926, 0.2728, 0.5066], ["B", "4a", 0.1939, 0.727, 0.5066], ["B", "4a", 0.2319, 0.501, 0.9431], ["O", "4a", 0.0293, 0.85, 0.8106], ["O", "4a", 0.0269, 0.1175, 0.3088], ["O", "4a", 0.0444, 0.1085, 0.8401], ["O", "4a", 0.034, 0.8837, 0.3119], ["O", "4a", 0.1018, 0.8413, 0.4983], ["O", "4a", 0.1183, 0.5003, 0.0436], ["O", "4a", 0.1087, 0.1559, 0.4925], ["O", "4a", 0.1272, 0.5125, 0.8434], ["O", "4a", 0.1519, 0.3843, 0.4477], ["O", "4a", 0.1703, 0.7295, 0.0779], ["O", "4a", 0.173, 0.2724, 0.0809], ["O", "4a", 0.1659, 0.6206, 0.4393], ["O", "4a", 0.2253, 0.0012, 0.1957]], "relaxed_in": "r²SCAN+D3", "starting_structure": "a measured one from the Crystallography Open Database", "before_relaxation": {"space_group": "P2_12_12_1", "cell": {"a": 7.736, "b": 10.188, "c": 12.57}, "sites": [["Na", "4a", 0.1306, 0.0018, 0.0246], ["Na", "4a", 0.2315, 0.2884, 0.2622], ["Na", "4a", 0.236, 0.721, 0.2615], ["V", "4a", 0.0479, 0.9927, 0.7483], ["B", "4a", 0.0315, 0.6298, 0.0751], ["B", "4a", 0.0324, 0.3701, 0.0746], ["B", "4a", 0.096, 0.0005, 0.2776], ["B", "4a", 0.1987, 0.2742, 0.5053], ["B", "4a", 0.1994, 0.726, 0.5051], ["B", "4a", 0.225, 0.5015, 0.9411], ["O", "4a", 0.0269, 0.8519, 0.8116], ["O", "4a", 0.0315, 0.117, 0.3147], ["O", "4a", 0.0365, 0.1083, 0.8386], ["O", "4a", 0.0358, 0.884, 0.3163], ["O", "4a", 0.108, 0.8393, 0.4981], ["O", "4a", 0.11, 0.4998, 0.0392], ["O", "4a", 0.1118, 0.1585, 0.4954], ["O", "4a", 0.124, 0.5103, 0.8428], ["O", "4a", 0.1614, 0.3841, 0.4459], ["O", "4a", 0.1652, 0.7283, 0.0754], ["O", "4a", 0.1669, 0.2728, 0.077], ["O", "4a", 0.1709, 0.6195, 0.4392], ["O", "4a", 0.2247, 0.0007, 0.2017]]}}, "measured": ["The calculation began from the structure of COD 4502270 (Fan et al., Crystal Growth & Design, 2009, doi:10.1021/cg900877h)."], "notes_on_the_results": {"notes": ["Relaxed Na₃VB₆O₁₃: space group P2_12_12_1, 92 atoms in the primitive cell, 10.32 Å³ per atom, 2.75 g/cm³", "Neighbours: Na1 has 9 O at 2.32 to 3.07 Å. Na2 has 7 O (6 at 2.33 to 2.51 and 1 at 2.89 Å) [1 more O at 3.04 Å]. Na3 has 8 O at 2.36 to 2.95 Å [1 more O at 3.30 Å]. V has 4 O (2 at 1.65, 1 at 1.76 and 1 at 1.83 Å) [VO₄ tetrahedron, uneven bonds, angles 104 to 120°]. B1, B2 and B6 have 4 O at 1.43 to 1.52 Å. B3, B4 and B5 have 3 O at 1.36 to 1.38 Å. O1 and O3 have 1 V at 1.65 Å and 3 Na (2 at 2.36 to 2.52 and 1 at 2.89 to 3.07 Å). O2, O4, O9 and O12 have 2 B at 1.36 to 1.47 Å (121 to 124° apart) and 2 Na at 2.37 to 2.62 Å. O5 and O7 have 2 B at 1.36 to 1.44 Å (127° apart) and 1 Na at 2.57 Å. O6 has 3 B (2 at 1.51 and 1 at 1.52 Å). O8 has 1 B at 1.47 Å, 1 V at 1.76 Å (B–O–V 159°) and 2 Na at 2.46 and 2.75 Å. O10 and O11 have 2 B at 1.36 to 1.44 Å (121 to 123° apart) and 2 Na (1 at 2.33 to 2.36 and 1 at 2.85 to 2.90 Å). O13 has 1 B at 1.38 Å, 1 V at 1.83 Å (B–O–V 117°) and 2 Na at 2.32 and 2.95 Å. The shortest Na–B distance is 2.88 Å, Na–V 3.18 Å and Na–Na 3.73 Å.", "DFT ends in this structure both from the starting structure and from a learned potential's guess.", "Formation energy: −2.564 eV per atom, from bcc Na (space group Im-3m), bcc V (space group Im-3m), α-rhombohedral B (space group R-3m) and O₂ molecules.", "Magnetism: no moments survive from a start with parallel spins.", "Band gap (r²SCAN+D3): 3.82 eV, direct, at Γ."]}, "run_times": {"this_calculation": ["The learned potential PET-OMat, first guess at the structure, which DFT may not use (92 atoms): 46 s on 4 vCPUs (AMD EPYC).", "r²SCAN+D3 single point, 3 runs (92 atoms): from 39 s to 2.0 min (both of those: 12 k-points, spin-polarised) on 16 vCPUs (Intel Xeon), summing to 3.6 min.", "r²SCAN+D3 relaxation, 2 runs (92 atoms): 49 s (12 k-points, 8 steps) and 93 s (8 k-points, 7 steps) on 16 vCPUs (Intel Xeon).", "r²SCAN+D3 single point with band energies, 2 runs (92 atoms, 12 k-points): 25 s (bands at 4 k-points) and 77 s (bands at 45 k-points) on 16 vCPUs (Intel Xeon).", "s-dftd3, D3 dispersion energies at several volumes (92 atoms): 2 s on 4 vCPUs (AMD EPYC).", "Together these used 2.1 vCPU-hours."]}}